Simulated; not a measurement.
{"formula": "Sc4CP", "space_group": "C2/c", "property": "relaxed structure and formation energy", "method": {"name": "r²SCAN", "program": "dft", "known_error": "On alloys and other crystals with few anions or none in our tests, it missed measured formation enthalpies by 0.05 eV per atom and volumes by 1.5% on average. Its competing phases and elements may have used any of our builds. Put on one zero, their energies agreed within 0.13 meV per atom in nine of ten, but about one magnetic run in fifty ended in another state."}, "notes": ["DFT took every step of the relaxation. No distortion of lower symmetry was looked for, except any that an order of spins or orbitals brings, so the crystal may be unstable against one.", "The hull is built from a list of measured and predicted phases of these elements, in the same method. Most of those were relaxed by a learned potential and then loosely by DFT, which in a few left the potential's cell as it was.", "In our tests the cohesive energies of 22 transition metals missed by 0.4 eV per atom on average, and a compound carries its elements' errors in proportion.", "The states at the Fermi level are averaged over about 0.1 eV.", "A label such as Sc1 counts that element's sites, in the structure's order.", "Our list of phases has no other structure of this formula, so none was compared."], "caution": "Some of these results are doubtful; see the notes after them.", "structure": {"cell": {"a": 7.173, "b": 13.393, "c": 5.941, "beta": 124.91}, "sites": [["Sc", "8f", 0.1934, 0.1911, 0.2163], ["Sc", "8f", 0.2259, 0.0537, 0.7187], ["C", "4e", 0, 0.0645, 0.25], ["P", "4e", 0, 0.5837, 0.25]], "relaxed_in": "r²SCAN", "before_relaxation": {"source": "a calculated one from the Alexandria database", "space_group": "C2/c", "cell": {"a": 7.17, "b": 13.39, "c": 5.924, "beta": 124.47}, "sites": [["Sc", "8f", 0.1911, 0.1911, 0.2112], ["Sc", "8f", 0.2259, 0.0539, 0.7192], ["C", "4e", 0, 0.0651, 0.25], ["P", "4e", 0, 0.5839, 0.25]]}}, "values": {"formation_energy_eV_per_atom": -0.797, "energy_above_hull_meV_per_atom": 90, "cohesive_energy_eV_per_atom": 5.32, "band_gap_eV": 0.0, "states_at_fermi_level_per_eV_per_atom": 0.56, "unenhanced_sommerfeld_coefficient_mJ_per_K2_per_mol_of_atoms": 1.32, "density_g_per_cm3": 3.16, "volume_Å3_per_atom": 19.5, "magnetic_order": "ferromagnetic", "kind_of_order_is_decided_in_this_method": false, "net_moment_μB_per_formula_unit": 0.73, "dimensions_of_bonding": 3, "is_polar": false, "nearest_neighbours_Å": {"Sc–C": 2.27, "Sc–P": 2.54}, "neighbours": {"Sc1": "1 C at 2.27 Å, 1 P at 2.54 Å (C–Sc–P 97°) and 10 Sc at 3.02 to 3.60 Å", "Sc2": "2 C at 2.29 and 2.35 Å (96° apart), 2 P at 2.62 Å and 11 Sc at 3.11 to 3.73 Å", "C": "6 Sc (2 at 2.27, 2 at 2.29 and 2 at 2.35 Å) [CSc₆ octahedron, angles 83 to 96°]", "P": "6 Sc (2 at 2.54 and 4 at 2.62 Å) [PSc₆ octahedron, angles 78 to 111°]"}, "lowest_mixture_of_other_formulas": [{"formula": "Sc6CP2", "space_group": "P2_1/c", "share_of_atoms": 0.75, "formation_energy_eV_per_atom": -0.99, "structure_is_from": "Alexandria"}, {"formula": "Sc2C", "space_group": "R-3m", "share_of_atoms": 0.25, "formation_energy_eV_per_atom": -0.579, "structure_is_by_analogy": true}], "energy_above_that_mixture_meV_per_atom": 90}, "notes_on_the_results": {"notes": ["Through its 1 C and 1 P, Sc1 shares an edge with 1 Sc, and corners with 8 Sc (Sc–C/P–Sc 83 to 174°). Through its 2 C and 2 P, Sc2 shares edges with 5 Sc, and corners with 10 Sc (Sc–C/P–Sc 88 to 174°).", "The formation energy is relative to hcp Sc (ferromagnetic in r²SCAN, unlike the real metal; the moments lower that metal by about 40 meV per Sc atom), graphite and black P (measured enthalpies usually start from red P or else from white P, which lies higher).", "The magnetic order is undecided, since the lowest states are too close to rank with confidence. DFT often gives a metal weak moments that the real one lacks, so this one's may not be real."]}, "run_times": {"relaxation_and_ground_state": ["The learned potential PET-MAD, first guess at the structure, which DFT may not use (12 atoms): 10 s on 4 vCPUs (AMD EPYC).", "r²SCAN single point, 4 runs (12 atoms): from 12 s (189 k-points, light settings) to 39 s (40 k-points, spin-polarised) on 4 vCPUs (Intel Xeon), summing to 2.0 min.", "r²SCAN single point, 21 runs (12 atoms): from 15 s to 1.8 min (both of those: 189 k-points, spin-polarised, light settings) on 16 vCPUs, summing to 15 min.", "r²SCAN relaxation, 5 runs (12 atoms): from 23 s (162 k-points, 5 steps) to 58 s (168 k-points, spin-polarised, 7 steps) on 16 vCPUs (Intel Xeon), summing to 3.0 min.", "r²SCAN single point with band energies (12 atoms, 384 k-points, bands at 293 k-points, spin-polarised): 2.2 min on 16 vCPUs (Intel Xeon).", "Together these used 5.4 vCPU-hours."]}}